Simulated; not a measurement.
{"formula": "Y4SbAs2Se", "space_group": "P2/m", "property": "Mössbauer parameters", "of": {"nucleus": "121Sb"}, "method": {"name": "r²SCAN+rVV10", "program": "dft", "known_error": "In our tests its isomer shifts missed 16 measured ones by 0.5 mm/s on average, and its quadrupole couplings missed 83 measured ones of various elements, three of them Sb's, by 10% in the median."}, "notes": ["The parameters are for atoms at rest. Velocities are for the γ ray of 37.13 keV. The coupling is eQVzz, for the ground level's tabulated quadrupole moment Q of −543 mb (Stone, IAEA, INDC(NDS)-0833, 2021).", "The isomer shift is against InSb, from the density at the nucleus by a straight line that is fitted to the measured shifts of 16 sites. In our tests that line put InSb itself at +0.47 mm/s, and not at zero. How well it ranks similar crystals hasn't been tested.", "Spin–orbit coupling is left out, which can move the gradients at and beside Sb. In our tests it moved some heavy elements' by next to nothing, and Bi's in Bi₂Se₃ by over half."], "caution": "Some of these results are doubtful; see the notes after them.", "values": {"sites": {"Sb": {"isomer_shift_mm_per_s": 1.59, "quadrupole_coupling_mm_per_s": -0.51, "Vzz_1e21_V_per_m2": 1.17, "asymmetry": 0.08, "Vzz_axis": "along a"}}}, "structure": {"cell": {"a": 7.197, "b": 4.153, "c": 7.237, "beta": 109.28}, "sites": [["Y", "2m", 0.2475, 0, 0.736], ["Y", "2n", 0.2579, 0.5, 0.2651], ["Sb", "1a", 0, 0, 0], ["As", "1f", 0, 0.5, 0.5], ["As", "1g", 0.5, 0, 0.5], ["Se", "1e", 0.5, 0.5, 0]], "relaxed_in": "r²SCAN+rVV10", "starting_structure": "a calculated one from the Alexandria database"}, "ground_state": {"method": "r²SCAN+rVV10", "program": "dft", "energy_above_hull_meV_per_atom": 18, "magnetic_order": "none"}, "notes_on_the_results": {"notes": ["At Sb, a coarser mesh of k-points changes the quadrupole coupling by 0.07 mm/s.", "By Löwdin's projections, Sb's valence shell holds 1.49 s and 4.01 p electrons, of which the p orbital along the axis of Vzz holds 1.34 electrons, and the two across it 1.33 each on average. These counts move charge from anions to cations, so they compare only between sites with like neighbours, and to about 0.03 electron. In our tests an imbalance of under 0.2 electron followed the gradient poorly. In a few test crystals an s electron was worth about −19 mm/s of shift, and a p electron +1."]}, "run_times": {"this_property": ["r²SCAN+rVV10 single point with electric field gradients, 2 runs (8 atoms): 21 s (972 k-points) and 39 s (1,920 k-points) on 16 vCPUs (AMD EPYC).", "r²SCAN+rVV10 single point (8 atoms, 420 k-points): 17 s on 16 vCPUs (AMD EPYC).", "Together these used 21 vCPU-minutes."]}}